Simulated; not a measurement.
{"formula": "LaTiO2N", "space_group": "P2_1", "property": "effective masses", "method": {"name": "r²SCAN without spin–orbit coupling or phonons, as the bare bands' conductivity masses, averaged over each edge's carriers at 300 K", "program": "The DFT code and BoltzTraP2 26.3.1", "known_error": "In our tests against HSE06 with spin–orbit coupling, r²SCAN's mean masses were 8% off for the electrons of 12 semiconductors and 13% off for the holes of nine, which were mostly too light."}, "notes": ["A carrier's mass is the harmonic mean over directions.", "The distance to the next band is the least at one k-point, among the states within 0.1 eV of the edge.", "Values are capped at 50 mₑ. A heavier mass is only rough, and the interpolation's noise can make it far too light.", "The remaining notes are on the crystal's structure and ground state.", "The gap in r²SCAN is typically 20 to 30% too narrow, by our tests."], "structure": {"cell": {"a": 5.543, "b": 5.558, "c": 7.993, "beta": 90.44}, "sites": [["La", "2a", 0.2485, 0, 0.2416], ["La", "2a", 0.2477, 0.9918, 0.7572], ["Ti", "2a", 0.249, 0.4949, 0.5146], ["Ti", "2a", 0.2651, 0.497, 0.9973], ["O", "2a", 0.0482, 0.1778, 0.9869], ["O", "2a", 0.0518, 0.787, 0.4854], ["O", "2a", 0.2372, 0.4489, 0.2517], ["O", "2a", 0.4521, 0.1874, 0.5142], ["N", "2a", 0.2442, 0.5129, 0.7459], ["N", "2a", 0.4569, 0.7752, 0.0133]], "relaxed_in": "r²SCAN", "starting_structure": "a calculated one from the Alexandria database"}, "values": {"electron_mass_mₑ": 0.99, "electron_masses_by_direction_mₑ": {"along a": 0.65, "along b": 0.67, "along c": "over 50"}, "electron_density_of_states_mass_mₑ": 2.2, "effective_density_of_conduction_states_at_300_K_per_cm3": 8.4e+19, "conduction_bottom_at": "Γ", "distance_to_the_next_conduction_band_eV": 0.14, "hole_mass_mₑ": 1.3, "hole_masses_by_direction_mₑ": {"along b": 0.49, "at 4° from the normal to the bc plane": 4.5, "at 4° from c": 17}, "hole_density_of_states_mass_mₑ": 2.9, "effective_density_of_valence_states_at_300_K_per_cm3": 1.2e+20, "valence_top_at": "Γ", "distance_to_the_next_valence_band_eV": 0.25}, "ground_state": {"method": "r²SCAN", "program": "dft", "energy_above_hull_meV_per_atom": 0, "magnetic_order": "none"}, "notes_on_the_results": {"notes": ["Electrons, whose edge lies at Γ: 0.65 mₑ along a, 0.67 along b and over 410 along c, with a harmonic mean of 0.99. Their density-of-states mass, with all bands and valleys, is 2.24 mₑ. At the edge's own wavevector, the next band lies 0.22 eV higher. Among the states within 0.1 eV of the edge, that vertical distance falls to about 0.14 eV."]}, "run_times": {"this_property": ["r²SCAN single point with band energies, 6 runs (20 atoms, 36 k-points): from 14 s (bands at 67 k-points) to 34 s (bands at 154 k-points) on 16 vCPUs (AMD EPYC), summing to 2.9 min.", "r²SCAN single point with band energies (20 atoms, 36 k-points, bands at 1 k-point): 16 s on 4 vCPUs (AMD EPYC).", "BoltzTraP2, band interpolation and Boltzmann transport (20 atoms, 5 bands, 731 irreducible k-points): 30 s on 4 vCPUs (AMD EPYC).", "Together these used 49 vCPU-minutes."]}}